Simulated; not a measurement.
{"formula": "Y5ScN6", "space_group": "C2/m", "property": "point defect", "of": {"defect": "Mg on Sc's site"}, "method": {"name": "r²SCAN supercell at one k-point, searched from several starting structures in PBEsol, relaxed in VASP, given its energies by single points in our DFT code, corrected for its size, and set against HSE06's band edges", "program": "VASP 6.6.1 for the supercells' structures, with our DFT code for their energies, our DFT code for the band edges and the permittivity, and pydefect 0.10.1 for the correction", "known_error": "Twenty-four acceptors' levels were 0.26 eV from measured ones on average, and mostly too deep; formation energies were 0.5 eV off for Schottky and Frenkel pairs, nearly all in halides, and a like calculation of neutral oxygen vacancies was 0.8 eV off. All those tests but the oxygen vacancies' had VASP's energies for the supercells, and not our DFT code's. The cells weren't relaxed again in our DFT code, which would usually change the energies only slightly."}, "notes": ["Charges from +1 to −1 were calculated, in a supercell of 60 atoms whose images lie 9.7 Å apart. There, at one mean-value k-point, away from Γ, VASP relaxed ten defect structures with PBEsol, and then, with r²SCAN, the best at each charge that the defect held. A relaxation stops, often at its first step in the second functional, once it is predicted to gain under 4 meV more in the first or 8 meV in the second, and that gain is counted. One that runs out of steps may have up to 50 meV left. The size correction (after Kumagai and Oba) uses a static permittivity of 94 to 135 by axis.", "N₂ is taken as no richer than at 1000 K and 1 bar, and all else is at 0 K.", "Only the nearest neighbours are listed, so longer bonds may be left out."], "caution": "Some of these results are doubtful; see the notes after them.", "structure": {"cell": {"a": 5.923, "b": 10.26, "c": 5.92, "beta": 109.47}, "sites": [["Y", "2a", 0, 0, 0], ["Y", "4g", 0, 0.335, 0], ["Y", "4h", 0, 0.1669, 0.5], ["Sc", "2d", 0, 0.5, 0.5], ["N", "4i", 0.2568, 0, 0.7452], ["N", "8j", 0.2443, 0.3375, 0.7455]], "relaxed_in": "r²SCAN", "starting_structure": "a calculated one from the Alexandria database"}, "values": {"host_band_gap_eV": 1.07, "stable_charges": null, "transition_levels": [{"charges": "0/-1", "above_valence_band_eV": null, "below_conduction_band_eV": null}], "formation_energy_with_fermi_level_at_valence_band_top_eV": {"0": 1.47, "-1": 1.47}, "formation_energy_with_fermi_level_in_mid_gap_eV": 0.94, "growth_for_these_energies": {"favours_the_defect": "most", "chemical_potentials_from_elements_at_0_K_eV": {"Mg": -0.85, "Sc": -3.33}, "in_equilibrium_with": ["the phases into which the crystal would decompose, in its place", "N₂ gas at 1000 K and 1 bar", "solid ScN from the Materials Project", "solid Mg₃N₂ from the Materials Project"]}}, "ground_state": {"method": "r²SCAN", "program": "our DFT code", "energy_above_hull_meV_per_atom": 35, "magnetic_order": "none"}, "notes_on_the_results": {"notes": ["Aligned by the mean electrostatic potential, HSE06's valence-band top lies 0.47 eV below r²SCAN's, and its conduction-band bottom 0.05 eV above r²SCAN's, whose gap is 0.55 eV with the supercell's settings. Unless it is said below, a deep level stays put while those edges move, so its depth changes by that edge's shift.", "The formation energies and levels are from single points in our DFT code with r²SCAN, at the same k-point, on the structures that VASP relaxed: the perfect cell's and the defect's at charges of +1, 0 and −1. The elements' energies are our DFT code's too, as the chemical potentials are. The structures, the spins, the orbitals that decide which states count and the band masses are VASP's. So are r²SCAN's own gap and band edges above.", "At a charge of −1, it has 6 N at 2.43 to 2.47 Å, where Sc had 6 N at 2.36 Å.", "These energies put the crystal 35 meV per atom above its competing phases of other formulas, so it is taken as level with them, which narrows the chemical potentials' range or fixes them.", "With two or more holes, this defect may have a lower structure than the search found, since the atoms around it can then bond or move in more ways than were tried. So the values that this is likeliest to change aren't given, and the others are for the structures that were found.", "The remaining notes are on the crystal's structure and ground state.", "At its size, the gap in r²SCAN is typically 20 to 40% too narrow, by our tests, and can be under half the real one."]}, "run_times": {"this_property": ["Our DFT code, r²SCAN single point, 5 runs: from 7 s (12 atoms, 4×4×4 k-mesh) to 48 s (60 atoms, 1 k-point, spin-polarised) on 4 vCPUs, summing to 1.7 min.", "Our DFT code, HSE06 single point with band energies (12 atoms, 100 k-points, bands at 5 k-points): 63 s on 16 vCPUs (AMD EPYC).", "Our DFT code, r²SCAN single point with band energies (12 atoms, 5×5×5 k-mesh, bands at 4 k-points): 13 s on 4 vCPUs (AMD EPYC).", "Our DFT code, r²SCAN DFPT Γ-point phonons, permittivity and Born charges with their ground state (12 atoms, 135 k-points, 525-point k-mesh for the density and further k-points of its own for the field's response): 1.7 min on 16 vCPUs (AMD EPYC).", "pydefect, finite-size charge corrections, 11 runs: 2 s each on 4 vCPUs (Intel Xeon), summing to 22 s.", "Its runs, timed or not, include those on the perfect crystal, and any on an element, but not those behind its hull of competing phases."]}}